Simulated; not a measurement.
{"formula": "Ge3As2Te6", "space_group": "R-3m", "property": "Seebeck coefficient against doping and temperature", "of": {"carriers": "holes"}, "method": {"name": "Boltzmann equation at a constant relaxation time, on r²SCAN's bands with spin–orbit coupling and without rVV10", "program": "The DFT code and BoltzTraP2 26.3.1", "known_error": "In our tests on six undoped semimetals at 300 K, it had the wrong sign in four, and missed the measured coefficients by 9 to 177 μV/K. In later tests with the DFT code on ScAs and WSi₂, whose bands overlap by over 1 eV, it had the right signs, and missed their small coefficients by up to 7 μV/K. In our tests on 18 doped crystals with gaps under 1 eV in r²SCAN, it missed 76 measured coefficients by 24 μV/K in the median, and nine in ten by under 100. Our checks add no k-points between the lines that a note describes, so a value can occasionally be off by several times what they show, above all where many bands cross near an edge, as in a supercell."}, "notes": ["The undoped values hang on the gap, and the coefficient above all on the assumption that electrons and holes have the same relaxation time.", "Each mass is that of one parabolic band with as many holes and the same conductivity or Seebeck coefficient. Those are of the holes alone, and count the undoped crystal's own among them.", "The values without an axis are for grains of all orientations side by side.", "While one sign of carrier conducts, the coefficient depends on how the relaxation time changes with energy, and not on its length. The second set of values has scattering in proportion to the density of states, which in doped crystals missed measurements by more, nearly always falling short, and sometimes had the wrong sign.", "Doping only moves the Fermi level in the static crystal's bands, which is crude at 10²¹ per cm³. Phonon drag and polarons are left out, and whether the crystal can be so doped or so heated isn't calculated.", "The remaining notes are on the crystal's structure and ground state.", "The ground state's two gaps alone don't show whether spin–orbit coupling has inverted the bands.", "With spin–orbit coupling a gap in r²SCAN+rVV10 is usually too narrow, unless the bands are inverted, so it needn't be nearer the real one than the gap without."], "caution": "Some of these results are doubtful; see the notes after them.", "values": {"net_doping_per_cm3": [1e+18, 1e+19, 1e+20, 1e+21], "seebeck_coefficient_microvolt_per_K": {"300 K": [231, 253, 131, 42], "600 K": [78, 161, 214, 75], "900 K": [25, 47, 173, 108]}, "seebeck_coefficient_with_scattering_by_density_of_states_microvolt_per_K": {"300 K": [94, 90, 34, 17], "600 K": [24, 53, 75, 22], "900 K": [8, 15, 60, 35]}, "seebeck_coefficient_by_axis_microvolt_per_K": {"a": {"300 K": [214, 239, 123, 40], "600 K": [50, 134, 203, 72], "900 K": [7, 28, 158, 105]}, "c": {"300 K": [406, 362, 165, 47], "600 K": [234, 291, 250, 81], "900 K": [101, 123, 223, 115]}}, "conductivity_over_relaxation_time_1e18_per_ohm_m_s": {"300 K": [0.28, 1.6, 14, 88], "600 K": [2.7, 3.0, 12, 75], "900 K": [8.7, 8.8, 13, 66]}, "conductivity_over_relaxation_time_by_axis_1e18_per_ohm_m_s": {"a": {"300 K": [0.38, 2.1, 17, 94], "600 K": [3.4, 3.8, 14, 81], "900 K": [11, 11, 14, 71]}, "c": {"300 K": [0.072, 0.53, 8.7, 75], "600 K": [1.2, 1.6, 8.0, 63], "900 K": [5.1, 5.2, 8.7, 55]}}, "undoped_seebeck_coefficient_microvolt_per_K": {"300 K": 59, "600 K": 67, "900 K": 22}, "undoped_seebeck_coefficient_with_scattering_by_density_of_states_microvolt_per_K": {"300 K": 19, "600 K": 20, "900 K": 7}, "undoped_seebeck_coefficient_by_axis_microvolt_per_K": {"a": {"300 K": 43, "600 K": 39, "900 K": 4}, "c": {"300 K": 253, "600 K": 225, "900 K": 98}}, "undoped_conductivity_over_relaxation_time_1e18_per_ohm_m_s": {"300 K": 0.22, "600 K": 2.7, "900 K": 8.7}, "undoped_conductivity_over_relaxation_time_by_axis_1e18_per_ohm_m_s": {"a": {"300 K": 0.31, "600 K": 3.4, "900 K": 11}, "c": {"300 K": 0.05, "600 K": 1.2, "900 K": 5.0}}, "undoped_carriers_of_each_sign_per_cm3": {"300 K": 7.7e+17, "600 K": 1.2e+19, "900 K": 5e+19}, "fermi_level_below_the_valence_band_top_eV": {"300 K": [-0.02, 0.03, 0.13, 0.28], "600 K": [-0.04, -0.02, 0.08, 0.27], "900 K": [-0.05, -0.04, 0.03, 0.24]}, "conductivity_mass_in_electron_masses": {"300 K": [0.17, 0.18, 0.2, 0.32], "600 K": [0.23, 0.23, 0.24, 0.37], "900 K": [0.3, 0.3, 0.31, 0.43]}, "seebeck_mass_in_electron_masses": {"300 K": [0.58, 0.72, 1.1, 1.4], "600 K": [1.1, 1.1, 1.2, 1.3], "900 K": [1.3, 1.3, 1.3, 1.3]}, "highest_power_factor_over_relaxation_time_1e10_W_per_m_K2_s": {"300 K": 31, "600 K": 68, "900 K": 88}, "doping_at_that_power_factor_per_cm3": {"300 K": 4e+20, "600 K": 3e+20, "900 K": 5e+20}, "seebeck_coefficient_at_that_power_factor_microvolt_per_K": {"300 K": 83, "600 K": 146, "900 K": 148}, "with_a_coefficient_of_at_least_100_microvolt_per_K": {"highest_power_factor_over_relaxation_time_1e10_W_per_m_K2_s": {"300 K": 29}, "doping_at_that_power_factor_per_cm3": {"300 K": 2e+20}, "seebeck_coefficient_at_that_power_factor_microvolt_per_K": {"300 K": 100}}, "gap_of_these_bands_eV": 0.08}, "structure": {"cell": {"a": 4.131, "c": 60.533}, "sites": [["Ge", "3a", 0, 0, 0], ["Ge", "6c", 0, 0, 0.2755], ["As", "6c", 0, 0, 0.4498], ["Te", "6c", 0, 0, 0.0859], ["Te", "6c", 0, 0, 0.1916], ["Te", "6c", 0, 0, 0.362]], "relaxed_in": "r²SCAN+rVV10", "starting_structure": "a calculated one from the Materials Project"}, "ground_state": {"method": "r²SCAN+rVV10", "program": "dft", "energy_above_hull_meV_per_atom": 33, "magnetic_order": "none"}, "notes_on_the_results": {"notes": ["The undoped crystal's own electrons and holes change the coefficient by 10 μV/K or more up to 10¹⁸ per cm³ at 300 K, up to 10¹⁹ at 600 K and up to 10²⁰ at 900 K, and the second set's often at heavier doping and lower temperature too. Those values hang on the gap, and on giving electrons and holes the same relaxation time. r²SCAN usually makes a gap too narrow.", "The bands have a gap of 0.08 eV, against a gap of 0.22 eV without spin–orbit coupling. A narrow gap or an overlap can change much with the method, and these results with it.", "The sums count the calculated bands' states within 1.2 eV of the band edges, with BoltzTraP2's limit on the Fermi function's argument (fd._FD_XMAX) set to 60. For the second set, our script finds the mean squared velocity at each energy in bins of 0.005 meV, on up to eight randomly shifted k-meshes.", "BoltzTraP2 interpolated the bands from 3,242 k-points that symmetry leaves distinct, and misses further points near the edges by about 1 meV. The crystal's lattice planes lie up to 20.2 Å apart, so each k-point near a band edge was put on a line of 16 across the zone, at right angles to those planes. As a check, the sums were repeated with lines of half as many, and with a Fourier series that is smoother from one line to the next, and on a coarser mesh of the interpolated bands, each time with other random shifts. That changes the given tables of Seebeck coefficients and conductivities by 4% or less, with a coefficient's size taken as at least 86 μV/K and at most 500.", "The highest power factor is sought among the dopings of 10¹⁷ to 10²¹ per cm³ that give the coefficient the carriers' own sign, and leave the Fermi level within 0.5 eV of the gap. At 300 K its coefficient is under 100 μV/K in size, so the carriers' own conduction of heat would leave a poor thermoelectric.", "The remaining notes are on the crystal's structure and ground state.", "In r²SCAN+rVV10, a gap as narrow as this crystal's is often half the real one, or less."]}, "run_times": {"this_property": ["r²SCAN single point, 2 runs (11 atoms): 6 s (49 k-points) and 14 s (169 k-points) on 4 vCPUs (AMD EPYC).", "r²SCAN single point with band energies, 4 runs (11 atoms, 100 k-points): from 15 s (bands at 15 k-points) to 29 s (bands at 49 k-points) on 4 vCPUs (AMD EPYC), summing to 75 s.", "r²SCAN single point with band energies (11 atoms, 100 k-points, bands at 58 k-points): 8 s on 16 vCPUs (AMD EPYC).", "r²SCAN+SOC single point with band energies, 17 runs (11 atoms, 100 k-points): from 75 s (bands at 21 k-points) to 50 min (bands at 217 k-points) on 16 vCPUs, summing to 4.1 h.", "BoltzTraP2, band interpolation and Boltzmann transport, 4 runs (11 atoms, 12 bands): from 62 s (1,634 irreducible k-points) to 2.8 min (3,242 irreducible k-points) on 4 vCPUs, summing to 7.1 min.", "Together these used 67 vCPU-hours."]}}